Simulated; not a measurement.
{"formula": "Ba2Rh3O8", "space_group": "C2/m", "property": "magnetic ground state among collinear orders", "method": {"name": "r²SCAN", "program": "dft", "known_error": "On insulators without a U in our tests, it told rightly whether a magnet has a net moment or is an antiferromagnet in 124 of 135, missed measured ordered moments by 0.4 μB on average, and gave an order to 9 of 22 that really have none. Its competing phases and elements may have used any of our builds. Put on one zero, their energies agreed within 0.13 meV per atom in nine of ten, but about one magnetic run in fifty ended in another state."}, "notes": ["The moments are spins alone, and a site's is that within a sphere whose radius is about 0.4 of its atom's shortest bond. That holds only a third to three quarters of a 4d or 5d ion's spin.", "A label such as Rh1 counts that element's sites, in the structure's order."], "caution": "Some of these results are doubtful; see the notes after them.", "values": {"magnetic_order": "antiferromagnetic", "kind_of_order_is_decided_in_this_method": true, "net_moment_μB_per_formula_unit": 0.0, "site_moments_μB": {"Rh1": [0.36, -0.36], "Rh2": [0.37, -0.37], "O2": [0.16, -0.16], "O3": [0.15, -0.15, 0.08, -0.08]}, "list_of_orders": [{"order": "spins opposed in none of the Rh2–Rh2 pairs at 3.09 Å, all of the Rh1–Rh2 pairs at 3.12 Å and all at 5.93 Å", "energy_meV_per_magnetic_atom": -2.4}, {"order": "the ground state's order (spins opposed in all of the Rh2–Rh2 pairs at 3.09 Å, half of the Rh1–Rh2 pairs at 3.12 Å and half at 5.93 Å)", "energy_meV_per_magnetic_atom": -1.8}, {"order": "spins opposed in none of the Rh2–Rh2 pairs at 3.09 Å, none of the Rh1–Rh2 pairs at 3.12 Å and all at 5.93 Å", "energy_meV_per_magnetic_atom": -0.9}, {"order": "parallel spins", "energy_meV_per_magnetic_atom": 0}]}, "structure": {"cell": {"a": 12.076, "b": 6.296, "c": 5.367, "beta": 109.91}, "sites": [["Ba", "4i", 0.2809, 0, 0.8238], ["Rh", "2a", 0, 0, 0], ["Rh", "4h", 0, 0.2542, 0.5], ["O", "4i", 0.0893, 0, 0.4026], ["O", "4i", 0.4019, 0, 0.52], ["O", "8j", 0.0894, 0.2164, 0.8808]], "relaxed_in": "r²SCAN", "starting_structure": "a calculated one from the Alexandria database"}, "ground_state": {"method": "r²SCAN", "program": "dft", "energy_above_hull_meV_per_atom": 40}, "notes_on_the_results": {"notes": ["By their coarse meshes of k-points, the list's energies can be several meV off.", "Spins are opposed in all of the Rh2–Rh2 pairs at 3.10 Å and in half of the Rh1–Rh2 pairs at 3.12 Å.", "This is the lowest state found from 15 collinear starts. The list's distances and energies, per Rh, are from rougher runs with fewer k-points, on the structure relaxed from parallel spins. With the two compared states relaxed and with the full k-points, this state lies 21 meV per Rh below parallel spins. The order that is lowest in the list was relaxed too, and ended clearly higher. The list leaves out further states, from −0.6 up. In the list, the states at −2.4, −0.9 and 0 are metals.", "In its magnetic order, a distortion strains the crystal by up to 1.9% and shifts atoms by up to 0.09 Å, which is averaged out in the structure that is given. Before that averaging, Rh2 has 6 O at 1.94 to 2.09 Å.", "Without a U, the gap in r²SCAN of a compound with moments on an open d shell can be several times too narrow.", "The ground state leaves out spin–orbit coupling, which is strong on Rh, and can change or remove the moments, and with them the order and any gap."]}}